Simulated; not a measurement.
{"formula": "C34H28N6O2", "space_group": "P-1", "property": "spin–orbit splittings at the band edges", "method": {"name": "r²SCAN with spin–orbit coupling", "program": "dft", "known_error": "In our tests on 11 semiconductors with no atom heavier than tellurium, r²SCAN's split-off energies were typically 5% under the measured ones (in Carrier and Wei, arXiv:cond-mat/0403409), while its gaps are usually too narrow, and its spin splittings have had only one test against measurement (Sakano et al., arXiv:1205.3005)."}, "notes": ["The bands, and so the gap, were made self-consistent with spin–orbit coupling, with no atom moved.", "The crystal has an inversion, which with time reversal keeps every level twofold, so no band's spins are split.", "Coordinates of k are in the reciprocal axes of the conventional cell.", "The remaining notes are on the crystal's structure and ground state.", "In a crystal of molecules, the gap in r²SCAN+rVV10 was typically 35 to 45% narrower than by G₀W₀ in our tests."], "values": {"r²SCAN_gap_without_the_coupling_eV": 3.24, "r²SCAN_gap_with_the_coupling_eV": 3.24, "valence_top_at": "near k = (0.42, 0.5, 0)", "conduction_bottom_at": "near k = (0.48, 0.42, −0.04)", "valence_spin_splitting_meV": 0, "valence_spin_splitting_coefficient_α_eV_Å": 0, "conduction_spin_splitting_meV": 0, "conduction_spin_splitting_coefficient_α_eV_Å": 0}, "structure": {"cell": {"a": 6.297, "b": 10.371, "c": 10.682, "alpha": 72.45, "beta": 79.3, "gamma": 77.74}, "sites": [["C", "2i", -0.0003, 0.4237, 0.3762], ["C", "2i", 0.0082, 0.7845, 0.2055], ["C", "2i", 0.0778, 0.5517, 0.2923], ["C", "2i", 0.0818, 0.4334, 0.0049], ["C", "2i", 0.087, 0.1925, 0.4697], ["C", "2i", 0.1296, 0.8189, 0.4777], ["C", "2i", 0.1464, 0.0859, 0.7958], ["C", "2i", 0.198, 0.8618, 0.7927], ["C", "2i", 0.2211, 0.5774, 0.5726], ["C", "2i", 0.2168, 0.7872, 0.1348], ["C", "2i", 0.287, 0.7012, 0.5002], ["C", "2i", 0.2921, 0.4607, 0.9158], ["C", "2i", 0.2932, 0.5438, 0.2292], ["C", "2i", 0.3614, 0.6632, 0.1452], ["C", "2i", 0.3714, 0.0819, 0.7874], ["C", "2i", 0.4242, 0.8485, 0.7829], ["C", "2i", 0.4875, 0.0396, 0.2167], ["H", "2i", 0.0141, 0.3589, 0.9767], ["H", "2i", 0.1173, 0.3874, 0.107], ["H", "2i", 0.1233, 0.7765, 0.7927], ["H", "2i", 0.1716, 0.9171, 0.4188], ["H", "2i", 0.2156, 0.1031, 0.4874], ["H", "2i", 0.2623, 0.5052, 0.8127], ["H", "2i", 0.2653, 0.8828, 0.0729], ["H", "2i", 0.336, 0.4821, 0.5916], ["H", "2i", 0.3123, 0.0467, 0.2184], ["H", "2i", 0.3664, 0.5325, 0.9443], ["H", "2i", 0.3987, 0.4454, 0.247], ["H", "2i", 0.4305, 0.173, 0.7855], ["H", "2i", 0.4584, 0.7061, 0.4624], ["H", "2i", 0.4703, 0.2462, 0.2257], ["O", "2i", 0.4397, 0.3329, 0.9274], ["N", "2i", 0.0598, 0.9766, 0.8012], ["N", "2i", 0.0647, 0.3312, 0.7204], ["N", "2i", 0.1511, 0.3097, 0.3968]], "relaxed_in": "r²SCAN+rVV10", "starting_structure": "a measured one from the Crystallography Open Database"}, "ground_state": {"method": "r²SCAN+rVV10", "program": "dft", "energy_above_hull_meV_per_atom": 211, "magnetic_order": "none"}, "notes_on_the_results": {"notes": ["Without the coupling, neither edge is a threefold level that lies clear of the other bands, so no split-off energy is given."]}, "run_times": {"this_property": ["r²SCAN single point, 2 runs (70 atoms): 15 s (18 k-points) and 19 s (72 k-points) on 16 vCPUs (Intel Xeon).", "r²SCAN single point with band energies, 2 runs (70 atoms, 18 k-points): 34 s (bands at 60 k-points) and 36 s (bands at 82 k-points) on 16 vCPUs (Intel Xeon).", "r²SCAN+SOC single point with band energies (70 atoms, 18 k-points, with a search for the band edges over many further k-points): 79 s on 16 vCPUs (Intel Xeon).", "Together these used 49 vCPU-minutes."]}}